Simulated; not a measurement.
{"formula": "RbHPo", "space_group": "Amm2", "property": "band gap", "method": {"name": "HSE06, without phonons or spin–orbit coupling, but for the values that name the coupling", "program": "dft", "known_error": "In our tests HSE06 closed several narrow gaps, of up to 0.3 eV, and an optical one of 0.75 eV. A zero can also be false where the real crystal has a lower symmetry."}, "notes": ["The calculation keeps the crystal's symmetry, so it could miss a gap that needs orbitals or charges to order, or atoms to pair.", "The remaining notes are on the crystal's structure and ground state.", "Rough estimates, from structures that learned potentials relaxed, put some other structures of this formula higher, and DFT didn't calculate them.", "Nearly all the compounds of Po from which the hull is built are copies of like elements' compounds, so a missing competing phase is likelier than usual."], "values": {"band_gap_eV": 0.0, "band_gap_with_spin_orbit_eV": 0.0}, "structure": {"cell": {"a": 6.46, "b": 6.028, "c": 10.148}, "sites": [["Rb", "2a", 0, 0, 0], ["Rb", "2b", 0.5, 0, 0.3244], ["H", "4d", 0, 0.0625, 0.3002], ["Po", "4c", 0.2498, 0, 0.6619]], "relaxed_in": "r²SCAN+rVV10", "starting_structure": "a guess, made by putting other elements into another crystal's structure, with its cell estimated from like compounds, by learned potentials and a fit to DFT's volumes"}, "ground_state": {"method": "r²SCAN+rVV10", "program": "dft", "energy_above_hull_meV_per_atom": 16, "band_gap_eV": 0.0, "band_gap_with_spin_orbit_eV": 0.0, "magnetic_order": "none"}, "notes_on_the_results": {"notes": ["When HSE06 is made self-consistent with spin–orbit coupling, there is still no gap."]}, "run_times": {"this_property": ["HSE06 single point with band energies (6 atoms, 105 k-points, bands at 8 k-points): 19 s on 16 vCPUs (AMD EPYC).", "r²SCAN+SOC single point with band energies (6 atoms, 144 k-points, with a search for the band edges over many further k-points): 2.7 min on 16 vCPUs (Intel Xeon).", "HSE06+SOC single point with band energies (6 atoms, 105 k-points, bands at 2 k-points): 10 min on 16 vCPUs (AMD EPYC).", "r²SCAN single point, 2 runs (6 atoms): 10 s (48 k-points) and 55 s (480 k-points) on 4 vCPUs (Intel Xeon).", "r²SCAN single point with band energies (6 atoms, 240 k-points, bands at 244 k-points): 10 s on 16 vCPUs (AMD EPYC).", "Together these used 3.6 vCPU-hours."]}}